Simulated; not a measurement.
{"series": "Core levels after adsorption of water and the alcohols, ROH, on bare 4H-SiC(11-20)", "what_changes": "the group R", "about": "These values are gathered from the members' own records, and the series may have further members that aren't given here. A pair of members is compared in the methods that have both. The methods disagree on it if two put it in opposite orders, each by more than any stated margin, and it's otherwise too close to tell if one is within that margin. Signs are counted likewise. A percentage is null where the mean size is within the margin. Agreement between methods doesn't show that they're right.", "quantities": [{"quantity": "O 1s binding energy from the clean face's vacuum level, in eV", "methods_and_checks": ["Plane-wave PAW DFT in VASP 6.6.1, as the difference of total energies with and without a core hole, corrected on a surface for the hole's periodic images. Each functional takes the same structure, which r²SCAN+rVV10 in our DFT code relaxed, mostly from a learned potential's proposal. Each element's binding energies are tied to one measured line, so the functionals' agreement on their size shows little, and it's their changes between members that test them. The runs have a frozen core, and on our test molecules r²SCAN's 2p shifts of Al, Si, P and S were on average 6 to 7% larger than all-electron PySCF's, by up to 0.6 eV, and some metals' were off by as large a share or more. A small shift whose initial- and final-state parts nearly cancel can be off by a larger one. A member with unlike atoms of an element gives the sort that its note names. Unless the quantity names an element, that atom can be of another element from one member to the next, as the one that binds comes first. Outside metals each face has its own zero, its vacuum level, so a change of binding energy between faces includes that of their potentials, and spectra wouldn't show it as it stands. Members can differ in their site and coverage, and their own records have the known errors."], "members": [{"member": "MeOH", "note": "1s of O in MeOH, bonded to H and C, and to Si of the surface", "r²SCAN": 539.25, "HSE06": 539.22, "PBEsol": 539.24}, {"member": "EtOH", "note": "1s of O in EtOH, bonded to H and C, and to Si of the surface", "r²SCAN": 539.15, "HSE06": 539.13, "PBEsol": 539.14}], "agreement": {"margin": 0.1, "all methods": {"on_each_member's_sign": {"agree": 2, "disagree": 0}, "on_each_pair's_order": {"agree": 0, "disagree": 0, "too_close_to_tell": 1}}, "HSE06 against r²SCAN": {"on_each_member's_sign": {"agree": 2, "disagree": 0}, "on_each_pair's_order": {"agree": 0, "disagree": 0, "too_close_to_tell": 1}, "mean_difference": -0.025, "mean_absolute_difference_as_percent_of_the_mean_size": 0.0, "mean_absolute_difference_in_changes_between_members_as_percent_of_their_mean_size": 10.0}, "PBEsol against r²SCAN": {"on_each_member's_sign": {"agree": 2, "disagree": 0}, "on_each_pair's_order": {"agree": 0, "disagree": 0, "too_close_to_tell": 1}, "mean_difference": -0.01, "mean_absolute_difference_as_percent_of_the_mean_size": 0.0, "mean_absolute_difference_in_changes_between_members_as_percent_of_their_mean_size": 0.0}}}, {"quantity": "shift of the named atom's line from the free molecule's, in eV", "methods_and_checks": ["Plane-wave PAW DFT in VASP 6.6.1, as the difference of total energies with and without a core hole, corrected on a surface for the hole's periodic images. Each functional takes the same structure, which r²SCAN+rVV10 in our DFT code relaxed, mostly from a learned potential's proposal. Each element's binding energies are tied to one measured line, so the functionals' agreement on their size shows little, and it's their changes between members that test them. The runs have a frozen core, and on our test molecules r²SCAN's 2p shifts of Al, Si, P and S were on average 6 to 7% larger than all-electron PySCF's, by up to 0.6 eV, and some metals' were off by as large a share or more. A small shift whose initial- and final-state parts nearly cancel can be off by a larger one. A member with unlike atoms of an element gives the sort that its note names. Unless the quantity names an element, that atom can be of another element from one member to the next, as the one that binds comes first. Outside metals each face has its own zero, its vacuum level, so a change of binding energy between faces includes that of their potentials, and spectra wouldn't show it as it stands. Members can differ in their site and coverage, and their own records have the known errors."], "members": [{"member": "MeOH", "note": "1s of O in MeOH, bonded to H and C, and to Si of the surface; counted from free MeOH's O bonded to H and C", "r²SCAN": 0.14, "HSE06": 0.12, "PBEsol": 0.06}, {"member": "EtOH", "note": "1s of O in EtOH, bonded to H and C, and to Si of the surface; counted from free EtOH's O bonded to H and C", "r²SCAN": 0.38, "HSE06": 0.37, "PBEsol": 0.31}], "agreement": {"margin": 0.1, "all methods": {"on_each_member's_sign": {"agree": 1, "disagree": 0, "too_close_to_tell": 1}, "on_each_pair's_order": {"agree": 1, "disagree": 0}}, "HSE06 against r²SCAN": {"on_each_member's_sign": {"agree": 2, "disagree": 0}, "on_each_pair's_order": {"agree": 1, "disagree": 0}, "mean_difference": -0.015, "mean_absolute_difference_as_percent_of_the_mean_size": 5.8, "mean_absolute_difference_in_changes_between_members_as_percent_of_their_mean_size": 4.2}, "PBEsol against r²SCAN": {"on_each_member's_sign": {"agree": 1, "disagree": 0, "too_close_to_tell": 1}, "on_each_pair's_order": {"agree": 1, "disagree": 0}, "mean_difference": -0.075, "mean_absolute_difference_as_percent_of_the_mean_size": 28.8, "mean_absolute_difference_in_changes_between_members_as_percent_of_their_mean_size": 4.2}}}, {"quantity": "C 1s binding energy from the clean face's vacuum level, in eV", "methods_and_checks": ["Plane-wave PAW DFT in VASP 6.6.1, as the difference of total energies with and without a core hole, corrected on a surface for the hole's periodic images. Each functional takes the same structure, which r²SCAN+rVV10 in our DFT code relaxed, mostly from a learned potential's proposal. Each element's binding energies are tied to one measured line, so the functionals' agreement on their size shows little, and it's their changes between members that test them. The runs have a frozen core, and on our test molecules r²SCAN's 2p shifts of Al, Si, P and S were on average 6 to 7% larger than all-electron PySCF's, by up to 0.6 eV, and some metals' were off by as large a share or more. A small shift whose initial- and final-state parts nearly cancel can be off by a larger one. A member with unlike atoms of an element gives the sort that its note names. Unless the quantity names an element, that atom can be of another element from one member to the next, as the one that binds comes first. Outside metals each face has its own zero, its vacuum level, so a change of binding energy between faces includes that of their potentials, and spectra wouldn't show it as it stands. Members can differ in their site and coverage, and their own records have the known errors."], "members": [{"member": "MeOH", "note": "1s of C in MeOH, bonded to 3 H and O; its own record has a doubt. Its energy was slow to settle, probably as electrons drifted into a level that the hole pulls down, so every functional's value may include some or all of that transfer.", "HSE06": 292.24, "PBEsol": 292.06}, {"member": "EtOH", "note": "1s of C in EtOH, bonded to 2 H, O and C; its own record has a doubt. Its energy was slow to settle, probably as electrons drifted into a level that the hole pulls down, so every functional's value may include some or all of that transfer.", "HSE06": 292.33, "PBEsol": 292.17}]}, {"quantity": "shift from the substrate's own line, of a surface atom that the species has changed, in eV", "methods_and_checks": ["Plane-wave PAW DFT in VASP 6.6.1, as the difference of total energies with and without a core hole, corrected on a surface for the hole's periodic images. Each functional takes the same structure, which r²SCAN+rVV10 in our DFT code relaxed, mostly from a learned potential's proposal. Each element's binding energies are tied to one measured line, so the functionals' agreement on their size shows little, and it's their changes between members that test them. The runs have a frozen core, and on our test molecules r²SCAN's 2p shifts of Al, Si, P and S were on average 6 to 7% larger than all-electron PySCF's, by up to 0.6 eV, and some metals' were off by as large a share or more. A small shift whose initial- and final-state parts nearly cancel can be off by a larger one. A member with unlike atoms of an element gives the sort that its note names. Unless the quantity names an element, that atom can be of another element from one member to the next, as the one that binds comes first. Outside metals each face has its own zero, its vacuum level, so a change of binding energy between faces includes that of their potentials, and spectra wouldn't show it as it stands. Members can differ in their site and coverage, and their own records have the known errors."], "members": [{"member": "MeOH", "note": "2p3/2 of surface Si bonded to 3 C, and to O of the species", "r²SCAN": 0.21, "HSE06": 0.22, "PBEsol": 0.17}, {"member": "EtOH", "note": "2p3/2 of surface Si bonded to 3 C, and to O of the species", "r²SCAN": 0.2, "HSE06": 0.21, "PBEsol": 0.16}], "agreement": {"margin": 0.1, "all methods": {"on_each_member's_sign": {"agree": 2, "disagree": 0}, "on_each_pair's_order": {"agree": 0, "disagree": 0, "too_close_to_tell": 1}}, "HSE06 against r²SCAN": {"on_each_member's_sign": {"agree": 2, "disagree": 0}, "on_each_pair's_order": {"agree": 0, "disagree": 0, "too_close_to_tell": 1}, "mean_difference": 0.01, "mean_absolute_difference_as_percent_of_the_mean_size": 4.9, "mean_absolute_difference_in_changes_between_members_as_percent_of_their_mean_size": null}, "PBEsol against r²SCAN": {"on_each_member's_sign": {"agree": 2, "disagree": 0}, "on_each_pair's_order": {"agree": 0, "disagree": 0, "too_close_to_tell": 1}, "mean_difference": -0.04, "mean_absolute_difference_as_percent_of_the_mean_size": 19.5, "mean_absolute_difference_in_changes_between_members_as_percent_of_their_mean_size": null}}}]}